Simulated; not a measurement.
{"step": "CH3I* → CH3* + I*", "face": "HfN(100)", "about": "Part of a network of reactions for the thermal atomic layer deposition of HfN on itself. The slab was cut from the crystal at rev-vdW-DF2's lattice (a = 4.529 Å), and is 6.9 Å thick, with its lowest 50% of atoms held and Hf and N outermost. In rev-vdW-DF2 it had the lowest surface energy of 6 endings with the film's own formula, of 6 low-index faces that aren't polar, each in its smallest cell. In rev-vdW-DF2's tests of this slab with Cl, CO and an adatom, a finer k-mesh than the energies' moved an energy of adsorption by up to 0.02 eV (1.1%), a wider cell (where the site was the same) by 0.01 eV (0.6%), and more held layers by 0.07 eV (3.0%), where the percentages are of those energies' mean size. Its low work function can bring the program's warning of density in the vacuum, but 7.5 Å more vacuum moved the energies of NH₃, NH₂ and Br by at most 0.001 eV (0.1% of their binding). Vibrations are taken on a rigid slab, so by the reduced mass the stretch of a bond to one of its N, other than H's, can be a quarter or more too low.", "method": "Plane-wave PAW DFT in our DFT code. rev-vdW-DF2 made the structures and vibrations, from starts that learned potentials proposed, and r²SCAN+rVV10, optB88-vdW and RPBE are single points on those structures. optB88-vdW is close kin to rev-vdW-DF2, so their agreement shows little, and RPBE has no dispersion, so it binds large fragments too weakly. A star marks what is adsorbed. Each fragment is alone in its cell on a clean face, where a film that grows is crowded and rough. Energies are electronic, with no zero-point energy unless they say so. The slab is Hf40N40, with its lowest 40 atoms held, in a cell of 1.03 nm² by 27.5 Å, with a dipole correction. Its k-mesh is 2×2 shifted for structures and 3×3 for energies, which are extrapolated from a Gaussian smearing of 0.2 eV. Each energy had a search for lower electronic states. rev-vdW-DF2's also tested for a magnet, and the other methods have spin only where it found one. Wavenumbers are with the slab held still, so by the reduced mass the stretch of a bond to one of its atoms is too low, by up to about half where that atom is much the lighter. Reactants and products are each at their lowest found, and apart, from runs that aren't among those timed here. Free molecules and solids were relaxed in rev-vdW-DF2 too, in cells and meshes of their own, and each method has one cutoff for them and the slab. Atoms count as bonded within 1.22 times the sum of their covalent radii plus 0.1 Å, and hollows of different stacking aren't told apart.", "search": "The learned potential PET-MAD began 18 scans and 40 guesses with the bonds half made, and refined the lowest, which it also tried at 24 other places. Another learned potential climbed from 32 copies of the lowest tops. DFT tried 3 of the lowest paths, and a lower one may exist. Moves between sites and conformers are taken to be faster than the step. One calculator jumped between all these structures, which is the likely cause of any warning on its trajectory's energy.", "known_errors": ["Against 15 barriers of small molecules on Ru, Rh, Ir and NiAl, derived from measurements (three are those of functionals that match molecular beams, one of them RPBE), the mean absolute error was 0.41 eV (46% of the mean size) in rev-vdW-DF2, 0.50 (55%) in r²SCAN+rVV10, 0.35 (39%) in optB88-vdW and 0.16 (18%) in RPBE. On average rev-vdW-DF2 put the 7 from the gas 0.56 eV (77%) too low, the 5 splittings on the surface 0.29 eV (31%) too low and the 3 recombinations 0.28 eV (22%) too high. In rev-vdW-DF2, 29 differences between them of over 0.2 eV (0.87 on average) were 58% off, and 86% had the right sign. So rev-vdW-DF2 missed our pass mark (0.2 eV and 25%, with differences under 50% off and 85% right in sign). RPBE met it. Trends between faces are barely tested. No measured case had a halogen, a precursor or a large ligand, or was on Mo or a silicide.", "A random 162 steps were searched again on PET-MAD alone, about three times as hard and from another seed. In rev-vdW-DF2 its top was over 0.1 eV lower (about 14% of a typical barrier) in 24, and that much higher in 11. Only 10 of the lower ones were converged saddles that lead to the products, and those were at most 0.5 eV lower.", "As a test of the program alone, VASP made r²SCAN+rVV10 single points on the same structures for 1099 steps of smaller fragments without spin. Its barriers differed from our DFT code's by a mean 0.004 eV (0.6% of their mean size), and by at most 0.03."], "outcome": "On the lowest proposed path DFT found no saddle, and its start relaxed straight to the products. The top is no stationary point: DFT relaxed it with its reacting coordinates held where PET-MAD's path was highest, and with springs on any other bond within the adsorbate that was about to part.", "top_above_the_free_molecule_eV": {"rev-vdW-DF2": -0.84, "r²SCAN+rVV10": -1.19, "optB88-vdW": -0.97, "RPBE": -0.17, "range": "1.02 eV, 129% of their mean size (0.35 eV without RPBE)", "signs": "agree"}, "rates": {"about": "By transition-state theory, at kT/h over the highest in free energy of the top and the two sides, with no tunnelling, diffusion or count of equivalent paths. Where two fragments meet, a constant is per site, and is to be multiplied by both coverages. The adsorbate's atoms vibrate harmonically on a rigid slab, with imaginary modes and those under 50 cm⁻¹ raised to that, which understates the entropy of what is loosely bound.", "°C": [200, 300, 400], "backward": {"rev-vdW-DF2_zero_point_change_to_the_top_eV": 0.0, "rev-vdW-DF2_prefactor_over_the_top_at_300_°C_per_s": "2.0e+12", "log10_rate_constant_per_s": {"rev-vdW-DF2": [-13.7, -9.1, -5.9], "r²SCAN+rVV10": [-16.7, -11.6, -8.1], "optB88-vdW": [-14.7, -10.0, -6.6], "RPBE": [-16.4, -11.4, -7.9], "range": [3.0, 2.5, 2.2], "range_without_RPBE": [3.0, 2.5, 2.2]}}}, "in_rev-vdW-DF2": {"apart": {"CH3*": "C to 1 Hf", "I*": "I to 1 Hf"}, "along_the_path": {"top": {"eV_against_the_top_on_the_structures_mesh": 0.0, "parting_C1–I5_Å": 2.47, "bonded": "I to 1 Hf"}, "after": {"eV_against_the_top_on_the_structures_mesh": -2.42, "parting_C1–I5_Å": 4.88, "bonded": "C to 1 Hf; I to 2 Hf"}}, "at_the_top": {"bonds_to_the_slab_Å": {"I5–Hf(s)": [2.96]}, "own_bonds_Å": {"C1–H2": 1.1, "C1–H3": 1.1, "C1–H4": 1.09, "C1–I5": 2.47}, "bader_charge_e": -0.55, "bader_charges_e": {"C1": -0.22, "H2": -0.01, "H3": -0.01, "H4": 0.04, "I5": -0.35}, "work_function_eV": {"clean": 2.87, "with_it": 3.39}, "d_band_centre_of_the_bonded_atoms_when_clean_eV": 1.44, "moment_of_the_cell_μB": 0.62, "largest_move_of_a_slab_atom_Å": 0.09, "wavenumbers_cm-1": "116i 26 35 92 92 191 196 511 637 840 1374 1388 2931 3084 3096", "structure_Å": "C1 0.00 0.00 2.82; H2 0.93 0.17 2.27; H3 -0.85 -0.43 2.27; H4 0.15 -0.42 3.82; I5 -0.79 2.34 2.90; Hf(s) -0.78 2.32 -0.05"}}, "notes": ["CH3I* has no energy, as it relaxed to CH3* + I*.", "No barrier was sought between the gas and its adsorbed state."], "run_times": ["a search for a fragment's poses with the learned potential PET-MAD (85 atoms): 69 s on 16 vCPUs (AMD EPYC).", "a search for a step's saddles with the learned potential PET-MAD (85 atoms): 1,055 s on 16 vCPUs (AMD EPYC).", "rev-vdW-DF2 search for a saddle and its ends in our DFT code, with the learned potential PET-MAD choosing the steps, 2 runs (85 atoms): 177 to 2,591 s each on 16 vCPUs (AMD EPYC, Intel Xeon).", "rev-vdW-DF2 relaxation of a slab in our DFT code (80 atoms): 41 s on 16 vCPUs (AMD EPYC).", "rev-vdW-DF2 single point on a slab in our DFT code, with a search for lower electronic states, 3 runs (80 to 85 atoms): 36 to 1,658 s each on 16 vCPUs (AMD EPYC, Intel Xeon).", "r²SCAN+rVV10 single point on a slab in our DFT code, with a search for lower electronic states, 2 runs (80 to 85 atoms): 328 to 2,043 s each on 16 vCPUs (Intel Xeon).", "optB88-vdW single point on a slab in our DFT code, with a search for lower electronic states, 2 runs (80 to 85 atoms): 99 to 513 s each on 16 vCPUs (AMD EPYC, Intel Xeon).", "RPBE single point on a slab in our DFT code, with a search for lower electronic states, 2 runs (80 to 85 atoms): 116 to 413 s each on 16 vCPUs (AMD EPYC, Intel Xeon).", "searches for saddles and their ends with a learned potential, and not DFT (85 atoms): 49 s on one shared H100.", "rev-vdW-DF2 force constants of an adsorbate by finite differences in our DFT code (85 atoms): 1,246 s on 16 vCPUs (Intel Xeon)."]}